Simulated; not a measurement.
{"formula": "Sc2AgC", "space_group": "R-3m", "property": "plasma frequency and Fermi velocity", "method": {"name": "r²SCAN", "program": "The DFT code and BoltzTraP2 26.3.1", "known_error": "In our tests on 28 metals, its plasma frequencies missed the measured ones by 13% in the median and were mostly too high, most of all in the magnets Fe and FeSn, at 1.7 and 2.6 times the measured."}, "notes": ["BoltzTraP2 interpolated the bands from 2317 irreducible k-points. The sums over the Fermi surface are at 300 K, without spin–orbit coupling. The plasma frequency is Drude's, unscreened. All electrons are taken to have one mean free path λ, which isn't calculated. Correlations that make electrons heavier are left out.", "These are the figures of the magnetic order that is given, and can change much with that order.", "The remaining notes are on the crystal's structure and ground state.", "r²SCAN can give a metal moments that are too large, or that the real one lacks, and can choose the wrong order."], "structure": {"cell": {"a": 3.331, "c": 21.5}, "sites": [["Sc", "6c", 0, 0, 0.2237], ["Ag", "3a", 0, 0, 0], ["C", "3b", 0, 0, 0.5]], "relaxed_in": "r²SCAN", "starting_structure": "a calculated one from the Alexandria database"}, "values": {"plasma_frequency_eV": 3.41, "rms_fermi_velocity_1e5_m_per_s": 4.32, "resistivity_times_mean_free_path_1e-16_ohm_m2": 21.5, "lowest_plasma_frequency_eV": 2.38, "highest_plasma_frequency_eV": 3.82, "resistivity_times_mean_free_path_along_best_axis_1e-16_ohm_m2": 18.6, "resistivity_times_mean_free_path_along_worst_axis_1e-16_ohm_m2": 31.1, "spin_polarisation_of_current_percent": 2}, "ground_state": {"method": "r²SCAN", "program": "dft", "energy_above_hull_meV_per_atom": 54, "magnetic_order": "ferromagnetic", "kind_of_order_is_decided_in_this_method": false}, "notes_on_the_results": {"notes": ["The plasma frequency is 3.82 eV in the ab plane and 2.38 along c, with a root mean square of 3.41.", "The resistivity times λ is 18.6 × 10⁻¹⁶ Ω m² in the ab plane and 31.1 along c, with a harmonic mean of 21.5.", "The mean plasma frequency is 2.43 eV for the majority spin and 2.38 eV for the minority spin, which add in squares. In these sums the two spins have 0.31 and 0.10 states per eV and atom, with root-mean-square velocities of 3.56 and 6.08 × 10⁵ m/s. With one relaxation time, the current's spin polarisation is 2%, in favour of the majority spin."]}, "run_times": {"this_property": ["r²SCAN single point with band energies, 8 runs (4 atoms, 3,200 k-points, spin-polarised): from 13 s (bands at 1,158 k-points) to 48 s (bands at 320 k-points) on 16 vCPUs (Intel Xeon), summing to 3.2 min.", "BoltzTraP2, band interpolation and Boltzmann transport, 4 runs (4 atoms, 5 bands): from 5 s (132 irreducible k-points) to 32 s (2,317 irreducible k-points) on 4 vCPUs (AMD EPYC), summing to 57 s.", "Together these used 56 vCPU-minutes."]}}